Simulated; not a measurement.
{"formula": "SnSi2As4", "space_group": "P-42m", "property": "relaxed structure and formation energy", "method": {"name": "r²SCAN", "program": "dft", "known_error": "On compounds other than oxides and halides in our tests, it missed measured formation enthalpies by 0.06 eV per atom and volumes by 1.6% on average. Its competing phases and elements may have used any of our builds. Put on one zero, their energies agreed within 0.13 meV per atom in nine of ten, but about one magnetic run in fifty ended in another state."}, "notes": ["A learned potential took the relaxation's first steps, and DFT finished it. No distortion of lower symmetry was looked for, except any that an order of spins or orbitals brings, so the crystal may be unstable against one.", "The values with spin–orbit coupling rest on a further run, with no atom moved. All the others leave it out.", "The hull is built from a list of measured and predicted phases of these elements, in the same method. Most of those were relaxed by a learned potential and then loosely by DFT, which in a few left the potential's cell as it was.", "Our list of phases has no other structure of this formula, so none was compared."], "caution": "Some of these results are doubtful; see the notes after them.", "values": {"formation_energy_eV_per_atom": -0.037, "energy_above_hull_meV_per_atom": 69, "cohesive_energy_eV_per_atom": 3.48, "band_gap_eV": 0.08, "gap_is_direct": false, "least_direct_gap_eV": 0.23, "density_g_per_cm3": 4.72, "volume_Å3_per_atom": 23.87, "magnetic_order": "none", "formation_energy_with_spin_orbit_eV_per_atom": -0.036, "band_gap_with_spin_orbit_eV": 0.09, "least_direct_gap_with_spin_orbit_eV": 0.2, "dimensions_of_bonding": 3, "is_polar": false, "nearest_neighbours_Å": {"Si–As": 2.41, "Sn–As": 2.62}, "neighbours": {"Sn": "4 As at 2.62 Å [SnAs₄ tetrahedron, angles 107 to 115°]", "Si": "4 As at 2.41 Å [SiAs₄ tetrahedron, angles 99 to 124°]", "As": "2 Si at 2.41 Å and 1 Sn at 2.62 Å"}, "shortest_distances_of_other_pairs_Å": {"Si–Si": 3.82, "Sn–Si": 3.93}, "lowest_mixture_of_other_formulas": [{"formula": "SiAs2", "space_group": "Pbam", "share_of_atoms": 0.429, "formation_energy_eV_per_atom": -0.113, "structure_is_from": "the Materials Project"}, {"formula": "SiAs", "space_group": "Cmc2_1", "share_of_atoms": 0.286, "formation_energy_eV_per_atom": -0.124, "structure_is_by_analogy": true}, {"formula": "SnAs", "space_group": "C2/m", "share_of_atoms": 0.286, "formation_energy_eV_per_atom": -0.077, "structure_is_by_analogy": true}], "energy_above_that_mixture_meV_per_atom": 69}, "structure": {"cell": {"a": 5.406, "c": 5.717}, "sites": [["Sn", "1a", 0, 0, 0], ["Si", "2f", 0.5, 0, 0.5], ["As", "4n", 0.2889, 0.2889, 0.2479]], "relaxed_in": "r²SCAN", "before_relaxation": {"source": "a calculated one from the Alexandria database", "space_group": "P-42m", "cell": {"a": 5.437, "c": 5.794}, "sites": [["Sn", "1a", 0, 0, 0], ["Si", "2f", 0.5, 0, 0.5], ["As", "4n", 0.2924, 0.2924, 0.2473]]}}, "notes_on_the_results": {"notes": ["With a gap as narrow as this crystal's, r²SCAN can put the wrong valley lowest, as it does in Ge.", "Through its 4 As, Sn shares corners with 8 Si. Through its 4 As, Si shares corners with 4 Sn and 4 Si (Si–As–Si 105°).", "The formation energy is relative to grey Sn, diamond Si and black As (not its usual form).", "No moments survive from a start with parallel spins.", "The band gap is indirect, from a point near k = (0.31, 0.31, 0) to Γ. The least direct gap lies at Γ. Here k is in the reciprocal axes of the conventional cell.", "Spin–orbit coupling changes the gap by at most a third, and on average narrows the direct gaps by under a third of the least one, so the bands are taken not to be inverted by it.", "In r²SCAN, a gap as narrow as this crystal's is often half the real one, or less."]}, "run_times": {"relaxation_and_ground_state": ["The learned potential PET-MAD, first guess at the structure, which DFT may not use (7 atoms): 14 s on 4 vCPUs (AMD EPYC).", "r²SCAN single point, 5 runs (7 atoms): from 7 s (54 k-points, spin-polarised) to 13 s (5×5×5 k-mesh, spin-polarised, light settings) on 4 vCPUs (AMD EPYC), summing to 44 s.", "r²SCAN relaxation (7 atoms, 250 k-points, 6 steps): 17 s on 4 vCPUs (AMD EPYC).", "r²SCAN single point with band energies, 3 runs (7 atoms, 128 k-points): from 8 s (bands at 13 k-points) to 12 s (bands at 99 k-points) on 4 vCPUs (AMD EPYC), summing to 28 s.", "r²SCAN+SOC single point with band energies (7 atoms, 5×5×5 k-mesh, bands at 11 k-points): 18 s on 4 vCPUs (AMD EPYC).", "r²SCAN+SOC single point with band energies (7 atoms, 5×5×5 k-mesh, with a search for the band edges over many further k-points): 8 s on 16 vCPUs (AMD EPYC).", "Together these used 10 vCPU-minutes."]}}